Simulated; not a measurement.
{"formula": "Hf2S", "space_group": "P-3m1", "property": "Bader charges", "method": {"name": "r²SCAN, with Bader's analysis of the density", "program": "our DFT code", "known_error": "In our tests on over 100 crystals, our DFT code's and VASP's mean charges of an element differed by 0.01 e in the median, and by about 0.3 e at most, in perchlorates, where our DFT code's match a calculation with all the electrons."}, "notes": ["A Bader charge is not an oxidation state: in a salt it's usually smaller, and in an alloy it also counts how the atoms share the space.", "Our own script averages the atoms' charges, and gives any maximum of the density on a bond between two like atoms of a non-metal or metalloid to those atoms.", "Electrons between the atoms, as in an electride, count as an atom's unless the density has a maximum there.", "The values leave out spin–orbit coupling."], "caution": "The crystal's structure or ground state is in some doubt; see the notes after the results.", "structure": {"cell": {"a": 3.429, "c": 5.688}, "sites": [["Hf", "2d", "1/3", "2/3", 0.294], ["S", "1a", 0, 0, 0]], "relaxed_in": "r²SCAN", "starting_structure": "a calculated one from the Alexandria database"}, "values": {"mean_charges_e": {"Hf": 0.75, "S": -1.5}, "mean_basin_volumes_Å3": {"Hf": 19.0, "S": 19.9}}, "ground_state": {"method": "r²SCAN", "program": "our DFT code", "energy_above_hull_meV_per_atom": 30, "magnetic_order": "none"}, "notes_on_the_results": {"notes": ["The remaining notes are on the crystal's structure and ground state.", "The crystal lies 30 meV per atom above another structure of this formula, one from the Materials Project in space group P6_3/mmc."]}, "run_times": {"this_property": ["Our DFT code, r²SCAN single point with Bader charges (3 atoms, 4,356 k-points): 22 s on 4 vCPUs (AMD EPYC)."]}}